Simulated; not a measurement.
{"formula": "Tl2AgNp3O12", "space_group": "R-3m", "property": "relaxed structure and formation energy", "method": {"name": "r²SCAN", "program": "dft", "known_error": "On compounds of Pa to Cm in our tests, with or without rVV10, it missed over 50 measured formation enthalpies by 0.07 to 0.08 eV per atom and 147 volumes by 2.2% on average."}, "notes": ["A learned potential took the relaxation's first steps, and DFT finished it. No distortion of lower symmetry was looked for, except any that an order of spins or orbitals brings, so the crystal may be unstable against one.", "The values with spin–orbit coupling rest on a further run, with no atom moved. All the others leave it out. With Pa to Cm we haven't tested the coupling's effect on the formation energy against measurement, and it can differ much between functionals and between programs.", "The hull is built from a list of measured and predicted phases of these elements, in the same method. Most of those were relaxed by a learned potential and then loosely by DFT, which in a few left the potential's cell as it was.", "In our tests the cohesive energies of 22 transition metals missed by 0.4 eV per atom on average, and a compound carries its elements' errors in proportion.", "In our tests the cohesive energies of Th to Cm missed by up to 1 eV per atom.", "Without spin–orbit coupling, which lowers free atoms of Tl, Pb, Bi and Po, the cohesive energy is too high.", "A label such as O1 counts that element's sites, in the structure's order.", "The formation energy is relative to hcp Tl, fcc Ag, α-Np and O₂ molecules.", "Our list of phases has no other structure of this formula, so none was compared.", "Neptunium has no stable isotope, so this crystal is radioactive.", "Its two gaps alone don't show whether spin–orbit coupling has inverted the bands.", "Where empty 5f levels set the gap, that in r²SCAN can be far narrower than a hybrid functional's, and we haven't tested it against measurement.", "With spin–orbit coupling a gap in r²SCAN is usually too narrow, unless the bands are inverted, so it needn't be nearer the real one than the gap without."], "structure": {"cell": {"a": 8.021, "c": 16.117}, "sites": [["Tl", "6c", 0, 0, 0.3919], ["Ag", "3a", 0, 0, 0], ["Np", "9d", 0.5, 0, 0.5], ["O", "18h", 0.1267, 0.8733, 0.152], ["O", "18h", 0.1489, 0.8511, 0.7212]], "relaxed_in": "r²SCAN", "before_relaxation": {"source": "a calculated one from the Alexandria database", "space_group": "R-3m", "cell": {"a": 8.067, "c": 17.302}, "sites": [["Tl", "6c", 0, 0, 0.3765], ["Ag", "3a", 0, 0, 0], ["Np", "9d", 0.5, 0, 0.5], ["O", "18h", 0.1268, 0.8732, 0.1665], ["O", "18h", 0.1659, 0.8341, 0.7253]]}}, "values": {"formation_energy_eV_per_atom": -2.133, "energy_above_hull_meV_per_atom": 80, "cohesive_energy_eV_per_atom": 5.14, "band_gap_eV": 0.92, "gap_is_direct": false, "least_direct_gap_eV": 0.95, "density_g_per_cm3": 7.88, "volume_Å3_per_atom": 16.63, "magnetic_order": "none", "formation_energy_with_spin_orbit_eV_per_atom": -2.163, "band_gap_with_spin_orbit_eV": 0.59, "least_direct_gap_with_spin_orbit_eV": 0.59, "dimensions_of_bonding": 3, "is_polar": false, "nearest_neighbours_Å": {"Np–O": 1.82, "Ag–O": 2.71, "Tl–O": 2.76}, "neighbours": {"Tl": "9 O (3 at 2.76, 3 at 3.24 and 3 at 3.49 Å) and 1 Tl at 3.48 Å [6 more O at 4.02 Å]", "Ag": "12 O (6 at 2.71 and 6 at 3.02 Å) [distorted AgO₁₂ icosahedron]", "Np": "6 O (2 at 1.82 and 4 at 2.11 Å, the nearest two 180° apart) [NpO₆ octahedron, uneven bonds]", "O1": "2 Np at 2.11 Å (144° apart), 1 Ag at 3.02 Å and 1 Tl at 3.24 Å", "O2": "1 Np at 1.82 Å, 1 Ag at 2.71 Å and 1 Tl at 2.76 Å"}, "shortest_distances_of_other_pairs_Å": {"Ag–Np": 3.55}, "lowest_mixture_of_other_formulas": [{"formula": "NpO3", "space_group": "I4/mcm", "share_of_atoms": 0.444, "formation_energy_eV_per_atom": -2.971, "structure_is_by_analogy": true}, {"formula": "Tl2O3", "space_group": "Ia-3", "share_of_atoms": 0.208, "formation_energy_eV_per_atom": -0.783, "structure_is_from": "the Materials Project"}, {"formula": "Ag2NpO4", "space_group": "C2/m", "share_of_atoms": 0.194, "formation_energy_eV_per_atom": -1.798, "structure_is_from": "Alexandria"}, {"formula": "Tl2Np2O7", "space_group": "Imma", "share_of_atoms": 0.153, "formation_energy_eV_per_atom": -2.484, "structure_is_by_analogy": true}], "energy_above_that_mixture_meV_per_atom": 80}, "notes_on_the_results": {"notes": ["Through its 9 O, Tl shares a face with 1 Tl, edges with 3 Ag and 6 Np, and corners with 3 Ag and 3 Np. Through its 12 O, Ag shares faces with 6 Np, edges with 6 Tl, and corners with 6 Tl. Through its 6 O, Np shares faces with 2 Ag, edges with 4 Tl, and corners with 2 Tl and 4 Np (Np–O–Np 144°).", "No moments survive from a start with parallel spins.", "The band gap is indirect, from a point near k = (0, 0, 0.43) to the zone-boundary point k = (0, 0, 1.5). The least direct gap lies at a point near k = (0, 0, 0.47). Here k is in the reciprocal axes of the conventional cell."]}, "run_times": {"relaxation_and_ground_state": ["The learned potential PET-OMat, first guess at the structure, which DFT may not use (18 atoms): 8 s on 4 vCPUs (Intel Xeon).", "r²SCAN single point, 3 runs (18 atoms): from 30 s (50 k-points) to 78 s (6×6×6 k-mesh) on 4 vCPUs (Intel Xeon), summing to 2.8 min.", "r²SCAN single point (18 atoms, 3×3×3 k-mesh, spin-polarised): 30 s on 16 vCPUs (Intel Xeon).", "r²SCAN relaxation (18 atoms, 3×3×3 k-mesh, 18 steps): 3.9 min on 4 vCPUs (Intel Xeon).", "r²SCAN relaxation, 2 runs (18 atoms, 2 steps): 19 s (4×4×4 k-mesh) and 23 s (175 k-points) on 16 vCPUs (Intel Xeon).", "r²SCAN single point with band energies (18 atoms, 80 k-points, bands at 71 k-points): 24 s on 16 vCPUs (Intel Xeon).", "r²SCAN single point with band energies (18 atoms, 80 k-points, bands at 20 k-points): 43 s on 4 vCPUs (Intel Xeon).", "r²SCAN+SOC single point with band energies, 2 runs (18 atoms, 50 k-points): 67 s (bands at 11 k-points) and 5.2 min (with a search for the band edges over many further k-points) on 16 vCPUs (Intel Xeon).", "Together these used 2.6 vCPU-hours."]}}